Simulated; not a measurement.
{"formula": "Sc2AgZn", "space_group": "Cmcm", "property": "relaxed structure and formation energy", "method": {"name": "r²SCAN", "program": "dft", "known_error": "On alloys and other crystals with few anions or none in our tests, it missed measured formation enthalpies by 0.05 eV per atom and volumes by 1.5% on average. Its competing phases and elements may have used any of our builds. Put on one zero, their energies agreed within 0.13 meV per atom in nine of ten, but about one magnetic run in fifty ended in another state."}, "notes": ["A learned potential took the relaxation's first steps, and DFT finished it. No distortion of lower symmetry was looked for, except any that an order of spins or orbitals brings, so the crystal may be unstable against one.", "The hull is built from a list of measured and predicted phases of these elements, in the same method. Most of those were relaxed by a learned potential and then loosely by DFT, which in a few left the potential's cell as it was.", "In our tests the cohesive energies of 22 transition metals missed by 0.4 eV per atom on average, and a compound carries its elements' errors in proportion.", "The states at the Fermi level are averaged over about 0.1 eV.", "The formation energy is relative to hcp Sc (ferromagnetic in r²SCAN, unlike the real metal; the moments lower that metal by about 40 meV per Sc atom), fcc Ag and hcp Zn."], "values": {"formation_energy_eV_per_atom": -0.332, "energy_above_hull_meV_per_atom": 6, "cohesive_energy_eV_per_atom": 3.43, "band_gap_eV": 0.0, "states_at_fermi_level_per_eV_per_atom": 0.68, "unenhanced_sommerfeld_coefficient_mJ_per_K2_per_mol_of_atoms": 1.61, "density_g_per_cm3": 5.68, "volume_Å3_per_atom": 19.24, "magnetic_order": "none", "dimensions_of_bonding": 3, "is_polar": false, "nearest_neighbours_Å": {"Sc–Ag": 2.87, "Sc–Zn": 2.91}, "neighbours": {"Sc": "4 Ag (1 at 2.87, 2 at 2.94 and 1 at 2.99 Å), 4 Zn (3 at 2.91 and 1 at 2.94 Å) and 6 Sc at 3.31 to 3.44 Å", "Ag": "8 Sc (2 at 2.87, 4 at 2.94 and 2 at 2.99 Å) and 4 Zn (2 at 3.26 and 2 at 3.36 Å)", "Zn": "8 Sc (6 at 2.91 and 2 at 2.94 Å) and 4 Ag (2 at 3.26 and 2 at 3.36 Å)"}, "shortest_distances_of_other_pairs_Å": {"Zn–Zn": 3.49, "Ag–Ag": 3.53}, "lowest_mixture_of_other_formulas": [{"formula": "Sc3Ag2Zn", "space_group": "P4/mmm", "share_of_atoms": 0.5, "formation_energy_eV_per_atom": -0.315, "structure_is_from": "Alexandria"}, {"formula": "Sc3AgZn2", "space_group": "P4/mmm", "share_of_atoms": 0.5, "formation_energy_eV_per_atom": -0.363, "structure_is_from": "Alexandria"}], "energy_above_that_mixture_meV_per_atom": 6}, "structure": {"cell": {"a": 6.718, "b": 9.596, "c": 4.776}, "sites": [["Sc", "8g", 0.2464, 0.1207, 0.25], ["Ag", "4c", 0, 0.3645, 0.25], ["Zn", "4c", 0, 0.8671, 0.25]], "relaxed_in": "r²SCAN", "before_relaxation": {"source": "a calculated one from the Open Quantum Materials Database", "space_group": "Cmcm", "cell": {"a": 6.663, "b": 9.705, "c": 4.814}, "sites": [["Sc", "8g", 0.247, 0.1202, 0.25], ["Ag", "4c", 0, 0.3631, 0.25], ["Zn", "4c", 0, 0.8678, 0.25]]}}, "notes_on_the_results": {"notes": ["Another structure of this formula, one from the Materials Project in space group Fm-3m, lies 7 meV per atom above the crystal.", "No lower state came from starting with parallel or opposed spins."]}, "run_times": {"relaxation_and_ground_state": ["The learned potential PET-MAD, first guess at the structure, which DFT may not use (8 atoms): 13 s on 4 vCPUs (AMD EPYC).", "r²SCAN single point, 9 runs (8 atoms): from 13 s (75 k-points, spin-polarised) to 36 s (216 k-points, spin-polarised, light settings) on 4 vCPUs (Intel Xeon), summing to 3.9 min.", "r²SCAN single point, 2 runs (16 atoms, 108 k-points, spin-polarised, light settings): 15 s each on 16 vCPUs (Intel Xeon).", "r²SCAN relaxation (8 atoms, 240 k-points, 6 steps): 12 s on 16 vCPUs (Intel Xeon).", "r²SCAN single point with band energies (8 atoms, 256 k-points, bands at 250 k-points): 19 s on 16 vCPUs (Intel Xeon).", "Together these used 33 vCPU-minutes."]}}